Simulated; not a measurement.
{"formula": "Mn6Ru6Ga3Ge", "space_group": "R-3m", "property": "relaxed structure and formation energy", "method": {"name": "r²SCAN", "program": "dft", "known_error": "On magnetic metals in our tests, it missed measured formation enthalpies by 0.08 eV per atom and volumes by 2% on average. Its competing phases and elements may have used any of our builds. Put on one zero, their energies agreed within 0.13 meV per atom in nine of ten, but about one magnetic run in fifty ended in another state."}, "notes": ["A learned potential took the relaxation's first steps, and DFT finished it. No distortion of lower symmetry was looked for, except any that an order of spins or orbitals brings, so the crystal may be unstable against one.", "The hull is built from a list of measured and predicted phases of these elements, in the same method. Most of those were relaxed by a learned potential and then loosely by DFT, which in a few left the potential's cell as it was.", "In our tests the cohesive energies of 22 transition metals missed by 0.4 eV per atom on average, and a compound carries its elements' errors in proportion.", "The states at the Fermi level are averaged over about 0.1 eV.", "A label such as Mn1 counts that element's sites, in the structure's order.", "Our list of phases has no other structure of this formula, so none was compared.", "r²SCAN can give a metal moments that are too large, or that the real one lacks, and can choose the wrong order.", "r²SCAN's large moments on Mn made several metals' volumes over 5% too large in our tests."], "values": {"formation_energy_eV_per_atom": -0.328, "energy_above_hull_meV_per_atom": 0, "cohesive_energy_eV_per_atom": 4.68, "band_gap_eV": 0.0, "states_at_fermi_level_per_eV_per_atom": 0.5, "unenhanced_sommerfeld_coefficient_mJ_per_K2_per_mol_of_atoms": 1.19, "density_g_per_cm3": 9.42, "volume_Å3_per_atom": 13.42, "magnetic_order": "antiferromagnetic", "kind_of_order_is_decided_in_this_method": true, "net_moment_μB_per_formula_unit": 0.0, "dimensions_of_bonding": 3, "is_polar": false, "nearest_neighbours_Å": {"Ru–Ga": 2.56, "Mn–Mn": 2.57, "Mn–Ru": 2.57, "Ru–Ge": 2.59, "Mn–Ga": 2.6}, "neighbours": {"Mn1": "4 Mn (1 at 2.57 and 3 at 2.61 Å), 4 Ga (1 at 2.60 and 3 at 2.61 Å) and 6 Ru at 2.98 Å", "Mn2": "1 Mn at 2.57 Å, 7 Ru (4 at 2.59 and 3 at 2.60 Å), 3 Ga at 2.96 Å and 3 Ge at 3.00 Å", "Mn3": "5 Ru (3 at 2.57, 1 at 2.58 and 1 at 2.62 Å), 3 Mn at 2.61 Å and 6 Ga (3 at 2.97 and 3 at 3.05 Å)", "Ru1": "1 Ga at 2.56 Å, 3 Ge at 2.59 Å, 4 Mn (1 at 2.59 and 3 at 2.60 Å) and 6 Ru (3 at 2.98 and 3 at 3.01 Å)", "Ru2": "7 Mn (3 at 2.57, 1 at 2.58 and 3 at 2.98 Å), 4 Ga (1 at 2.60 and 3 at 2.61 Å) and 3 Ru at 3.04 Å", "Ru3": "3 Ga at 2.57 Å, 7 Mn (3 at 2.59, 1 at 2.62 and 3 at 2.98 Å), 1 Ge at 2.61 Å and 3 Ru at 3.01 Å", "Ga1": "8 Mn (2 at 2.60 and 6 at 2.97 Å) and 6 Ru at 2.61 Å", "Ga2": "5 Ru (1 at 2.56, 3 at 2.57 and 1 at 2.60 Å) and 9 Mn (3 at 2.61, 3 at 2.96 and 3 at 3.05 Å)", "Ge": "8 Ru (6 at 2.59 and 2 at 2.61 Å) and 6 Mn at 3.00 Å"}, "lowest_mixture_of_other_formulas": [{"formula": "Mn2RuGa", "space_group": "F-43m", "share_of_atoms": 0.5, "formation_energy_eV_per_atom": -0.288, "structure_is_from": "our own calculations"}, {"formula": "Mn2Ru4GaGe", "space_group": "R-3m", "share_of_atoms": 0.5, "formation_energy_eV_per_atom": -0.356, "structure_is_from": "our own calculations"}], "energy_above_that_mixture_meV_per_atom": -6}, "structure": {"cell": {"a": 4.235, "c": 41.485}, "sites": [["Mn", "6c", 0, 0, 0.0627], ["Mn", "6c", 0, 0, 0.1247], ["Mn", "6c", 0, 0, 0.3739], ["Ru", "6c", 0, 0, 0.1872], ["Ru", "6c", 0, 0, 0.3116], ["Ru", "6c", 0, 0, 0.4371], ["Ga", "3a", 0, 0, 0], ["Ga", "6c", 0, 0, 0.2488], ["Ge", "3b", 0, 0, 0.5]], "relaxed_in": "r²SCAN", "before_relaxation": {"source": "a calculated one, made by putting other elements into a structure from the Materials Project or the Crystallography Open Database and relaxing it with the learned potential PET-OMat", "space_group": "R-3m", "cell": {"a": 4.231, "c": 41.387}, "sites": [["Mn", "6c", 0, 0, 0.0628], ["Mn", "6c", 0, 0, 0.1237], ["Mn", "6c", 0, 0, 0.3755], ["Ru", "6c", 0, 0, 0.187], ["Ru", "6c", 0, 0, 0.3121], ["Ru", "6c", 0, 0, 0.4377], ["Ga", "3a", 0, 0, 0], ["Ga", "6c", 0, 0, 0.2501], ["Ge", "3b", 0, 0, 0.5]]}}, "notes_on_the_results": {"notes": ["The formation energy is relative to antiferromagnetic δ-Mn (lower in r²SCAN than its usual form), hcp Ru, α-Ga and diamond Ge."]}, "run_times": {"relaxation_and_ground_state": ["The learned potential PET-OMat, first guess at the structure, which DFT may not use (16 atoms): 13 s on 4 vCPUs (Intel Xeon).", "r²SCAN single point (16 atoms, 64 k-points, spin-polarised): 34 s on 4 vCPUs (Intel Xeon).", "r²SCAN single point, 50 runs (spin-polarised): from 6 s (16 atoms, 256 k-points, light settings) to 2.4 min (32 atoms, 150 k-points, light settings) on 16 vCPUs, summing to 23 min.", "r²SCAN relaxation, 5 runs (spin-polarised): from 23 s (16 atoms, 196 k-points, 5 steps) to 2.5 min (32 atoms, 100 k-points, 6 steps) on 16 vCPUs, summing to 4.8 min.", "r²SCAN single point with band energies (32 atoms, 256 k-points, bands at 60 k-points, spin-polarised): 35 s on 16 vCPUs (AMD EPYC).", "Together these used 7.7 vCPU-hours."]}}